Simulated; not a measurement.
{"formula": "ZnBeSe2", "space_group": "I-42d", "property": "infrared spectrum", "method": {"name": "r²SCAN, from the harmonic vibrations at Γ and the Born charges", "program": "dft", "known_error": "In our tests of r²SCAN on 200 measured infrared and Raman lines of 41 crystals, half of the frequencies were within 1.6% and nine in ten within 7%, soft ones worst, but no intensity was compared with a measurement."}, "notes": ["By symmetry, the optical modes are A1 + 3B1, seen in Raman spectra alone; 3B2 + 6E, seen in both Raman and infrared spectra; and 2A2, seen in neither.", "The lines are at their harmonic, transverse frequencies. Stability away from Γ wasn't calculated. Only some are described one by one, mostly the strongest. Intensities are areas, averaged over directions and for a mole of the formula as it's written. A relative one has the largest as 100, and is null where symmetry forbids the line. Brackets give the direction of the field that is absorbed. Only the main shares of the kinetic energy are given. A line with no motion named may still stretch bonds.", "The remaining notes are on the crystal's structure and ground state.", "The gap in r²SCAN is typically 20 to 30% too narrow, by our tests."], "values": {"infrared_active_lines": 9, "strongest_line_cm-1": 483, "its_intensity_km_per_mol": 607, "total_intensity_km_per_mol": 1380, "highest_polar_longitudinal_frequency_cm-1": 519, "lines": [{"frequency_cm-1": 90, "symmetry": "E (⊥ c)", "relative_intensity": 0, "raman_active": true, "kinetic_energy": "Zn 54%, Se 45%"}, {"frequency_cm-1": 122, "symmetry": "B2 (∥ c)", "relative_intensity": 3, "raman_active": true, "kinetic_energy": "Se 52%, Zn 42%"}, {"frequency_cm-1": 145, "symmetry": "E (⊥ c)", "relative_intensity": 5, "raman_active": true, "kinetic_energy": "Se 76%, Zn 19%"}, {"frequency_cm-1": 211, "symmetry": "E (⊥ c)", "relative_intensity": 22, "raman_active": true, "kinetic_energy": "Zn 55%, Se 44%"}, {"frequency_cm-1": 218, "symmetry": "E (⊥ c)", "relative_intensity": 4, "raman_active": true, "kinetic_energy": "Se 57%, Zn 43%"}, {"frequency_cm-1": 222, "symmetry": "B2 (∥ c)", "relative_intensity": 9, "raman_active": true, "kinetic_energy": "Se 70%, Zn 30%"}, {"frequency_cm-1": 440, "symmetry": "E (⊥ c)", "relative_intensity": 17, "raman_active": true, "kinetic_energy": "Be 94%", "motion": "stretches Be–Se"}, {"frequency_cm-1": 453, "symmetry": "B2 (∥ c)", "relative_intensity": 67, "raman_active": true, "kinetic_energy": "Be 90%", "motion": "stretches Be–Se"}, {"frequency_cm-1": 483, "symmetry": "E (⊥ c)", "relative_intensity": 100, "raman_active": true, "kinetic_energy": "Be 96%", "motion": "stretches Be–Se"}, {"frequency_cm-1": 512, "symmetry": "B1", "relative_intensity": null, "raman_active": true, "kinetic_energy": "Be 97%", "motion": "stretches Be–Se"}], "all_absorbing_lines_cm-1": [90, 122, 145, 211, 218, 222, 440, 453, 483], "their_relative_intensities": [0, 3, 5, 22, 4, 9, 17, 67, 100]}, "structure": {"cell": {"a": 5.434, "c": 10.708}, "sites": [["Zn", "4a", 0, 0, 0], ["Be", "4b", 0, 0, 0.5], ["Se", "8d", 0.2813, 0.25, 0.125]], "relaxed_in": "r²SCAN", "starting_structure": "a calculated one, made by putting other elements into a structure from the Materials Project or the Crystallography Open Database and relaxing it with the learned potential PET-OMat"}, "ground_state": {"method": "r²SCAN", "program": "dft", "energy_above_hull_meV_per_atom": 10, "magnetic_order": "none"}, "notes_on_the_results": {"notes": ["The Born charges, as means over directions and each element's atoms, are 1.99 for Zn, 1.70 for Be and −1.85 for Se."]}, "run_times": {"this_property": ["r²SCAN DFPT Γ-point phonons, permittivity and Born charges with their ground state (8 atoms, 75 k-points, 144-point k-mesh for the field's response in a reduced basis): 3.7 min on 16 vCPUs (Intel Xeon)."]}}